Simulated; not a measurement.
{"formula": "MnTe2", "space_group": "Pa-3", "property": "relaxed structure and ground state", "method": {"name": "HSEsol", "program": "dft", "in_general": "The crystal is relaxed with density functional theory in a plane-wave PAW code, using HSEsol, a hybrid of PBEsol with a quarter of exact exchange at short range, with spin. DFT starts from a learned potential's guess (PET-MAD or PET-OMat) where that lies near the starting structure, and from the starting structure too where the guess goes far. A few collinear magnetic orders are tried wherever a moment survives, and the relaxation keeps the starting symmetry unless such an order lowers it. All this is at 0 K, for perfectly ordered crystals, without zero-point energy, spin–orbit coupling, a Hubbard U or long-range dispersion forces. Here r²SCAN relaxes each crystal first and searches its magnetic orders. HSEsol then relaxes it again on a coarser k-mesh, and its energy is corrected to the usual mesh by the change that r²SCAN shows between the two. In HSE06, where we tested it, that leaves an error of about 2 meV per atom in an insulator, and up to 20 in a metal. Where both functionals give a crystal no moments and a gap of over 0.15 eV, and r²SCAN shows that the coarser mesh displaces its structure, that is corrected in the same way.", "caveats": ["Spin–orbit coupling, which is left out, may narrow or close this gap. In our tests on 257 tellurides, pooled over methods from PBE and r²SCAN to hybrids and G₀W₀, it took 0.2 eV off the gap in the median, and up to 0.6.", "HSEsol keeps HSE06's screening length, which HSE06's authors chose partly by its agreement with 13 solids' measured band gaps, and this crystal may have been among them."]}, "caution": "Some of these results are doubtful; see the notes after them.", "values": {"volume_Å3_per_atom": 27.3, "density_g_per_cm3": 6.29, "formation_energy_eV_per_atom": -0.508, "band_gap_eV": 0.53, "least_direct_gap_eV": 0.69, "magnetic_order": "antiferromagnetic", "net_spin_moment_μB_per_formula_unit": 0.0, "largest_atomic_spin_moment_μB": 4.49}, "structure": {"cell": {"a": 6.894}, "sites": [["Mn", "4a", 0, 0, 0], ["Te", "8c", 0.3855, 0.3855, 0.3855]], "relaxed_in": "HSEsol", "starting_structure": "a measured one from the Crystallography Open Database", "before_relaxation": {"space_group": "Pa-3", "cell": {"a": 6.943}, "sites": [["Mn", "4a", 0, 0, 0], ["Te", "8c", 0.386, 0.386, 0.386]]}}, "measured": ["Measured at an unlisted temperature: a = 6.943 Å (Elliott, Journal of the American Chemical Society, 1937; COD 1011352). Cells that old were often given in kX units, and so may be 0.2% too short. The relaxed volume is 2.1% smaller. In the measured cell, the relaxed fractional coordinates put every atom within 0.01 Å of its measured place."], "notes_on_the_results": {"notes": ["Relaxed MnTe₂: space group Pa-3, 12 atoms in the primitive cell, 27.30 Å³ per atom, 6.29 g/cm³", "Neighbours: Mn has 6 Te at 2.88 Å [MnTe₆ octahedron, angles 86 to 94°]. Te has 1 Te at 2.74 Å and 3 Mn at 2.88 Å.", "DFT ends in this structure both from the starting structure and from a learned potential's guess. Those two relaxations were in r²SCAN, from whose result HSEsol went on.", "Formation energy: −0.508 eV per atom, from antiferromagnetic δ-Mn (space group Im-3m, not its usual form) and trigonal Te (space group P3_121).", "Magnetism: antiferromagnetic, with no net moment. Spins are opposed in 2/3 of the Mn–Mn pairs at 4.87 Å and in none at 6.89 Å. The spins form alternating (100) layers, 3.4 Å apart. The moments within atomic spheres, whose radii are about 0.4 of each atom's shortest bond and so grow with it, are Mn ±4.49 μB. r²SCAN searched the magnetic orders from seven collinear starts, and its best with opposed spins was then relaxed in HSEsol, as were parallel spins. In HSEsol it lies 74 meV per Mn below them. In r²SCAN itself, the best order with opposed spins lies 97 meV per Mn below parallel spins. The parallel state has little or no gap there.", "This order strains the crystal by up to 0.2%, which is averaged out in the structure above.", "HSEsol began from r²SCAN's result, and ran on a coarser k-mesh. r²SCAN makes this crystal a metal, unlike HSEsol, so it can't correct the energy for that mesh, which may leave it off by a few meV per atom.", "r²SCAN had relaxed the crystal to 27.99 Å³ per atom.", "Band gap (HSEsol): 0.53 eV, indirect, from X to R. The least direct gap is 0.69 eV, at X. Spin–orbit coupling, which is left out, may narrow or close this gap. In our tests on 257 tellurides, pooled over methods from PBE and r²SCAN to hybrids and G₀W₀, it took 0.2 eV off the gap in the median, and up to 0.6. On this structure r²SCAN has no gap."]}, "run_times": {"this_calculation": ["r²SCAN single point, 8 runs (12 atoms, spin-polarised): from 14 s (5×5×5 k-mesh, light settings) to 29 s (108 k-points) on 4 vCPUs, summing to 2.5 min.", "r²SCAN single point, 13 runs (spin-polarised): from 9 s (12 atoms, 5×5×5 k-mesh, light settings) to 36 s (12 atoms, 250 k-points) on 16 vCPUs, summing to 3.8 min.", "r²SCAN relaxation, 5 runs (12 atoms, spin-polarised): from 7 s (108 k-points, 2 steps) to 32 s (108 k-points, 3 steps) on 16 vCPUs (Intel Xeon), summing to 91 s.", "HSEsol single point, 4 runs (12 atoms, 3×3×3 k-mesh, spin-polarised): 59 s to 6.7 min each on 16 vCPUs, summing to 11 min.", "PBEsol+U single point, 6 runs (12 atoms, spin-polarised): from 11 s to 30 s (both of those: 3×3×3 k-mesh) on 4 vCPUs (AMD EPYC), summing to 1.7 min.", "PBEsol+U search for the lowest filling of the orbitals, 3 runs (12 atoms, spin-polarised, light settings): from 11 s (2×2×2 k-mesh) to 24 s (3×3×3 k-mesh) on 4 vCPUs (AMD EPYC), summing to 48 s.", "HSEsol relaxation, 2 runs (12 atoms, 3×3×3 k-mesh, spin-polarised, 5 steps): 3.9 to 8.4 min each on 16 vCPUs (AMD EPYC).", "r²SCAN single point with band energies, 2 runs (12 atoms, 250 k-points, spin-polarised): 15 s (bands at 25 k-points) and 53 s (bands at 226 k-points) on 16 vCPUs.", "HSEsol single point with band energies, 2 runs (12 atoms, 54 k-points, spin-polarised): 4.8 min (bands at 2 k-points) and 8.8 min (bands at 4 k-points) on 16 vCPUs.", "HSEsol single point with band energies (12 atoms, 54 k-points, bands at 2 k-points, spin-polarised): 2.2 min on 32 vCPUs (AMD EPYC).", "Together these used 13 vCPU-hours."]}}